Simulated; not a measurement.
{"title": "Ligand's substitution by a radical, on hydroxylated monoclinic HfO₂(-111), with 2.3 terminal OH and 2.3 bridging OH per nm²: first Hf(NMe₂)₄ binds at O–H and loses NMe₂ as HNMe₂; and in this step the radical OH replaces the grafted group's NMe₂, which leaves as a radical", "sort": "ligand's substitution by a radical", "process": "Steps of this sort occur in a plasma's half-cycle of atomic layer deposition. These molecules and this surface are one of many combinations that were calculated for comparison, and need not be a working process.", "equation": "O–Hf(NMe₂)₃* + OH → O–Hf(NMe₂)₂(OH)* + NMe₂", "notation": "A star marks what is bound to the surface. The atoms before a grafted atom count the surface's hydrogens that its ligands have taken, and it may be bonded to more. NMe₂ is dimethylamido.", "surface": "hydroxylated monoclinic HfO₂(-111), with 2.3 terminal OH and 2.3 bridging OH per nm², carrying the product of O–H* + Hf(NMe₂)₄ → O–Hf(NMe₂)₃* + HNMe₂. Its Hf atom is bonded to two O of the face's own", "molecules": ["Hf(NMe₂)₄, tetrakis(dimethylamido)hafnium (TDMAH)", "OH, hydroxyl radical"], "series": [{"series": "on several surfaces: first Hf(NMe₂)₄ binds at X–H and loses NMe₂ as HNMe₂; and in this step the radical OH replaces the grafted group's NMe₂, which leaves as a radical", "what_changes": "the surface", "here": "hydroxylated monoclinic HfO₂(-111), with 2.3 terminal OH and 2.3 bridging OH per nm²"}, {"series": "on hydroxylated monoclinic HfO₂(-111), with 2.3 terminal OH and 2.3 bridging OH per nm²: first HfL₄ binds at O–H and loses L as HL; and in this step the radical OH replaces the grafted group's L, which leaves as a radical", "what_changes": "the ligand L", "here": "NMe₂"}, {"series": "on hydroxylated monoclinic HfO₂(-111), with 2.3 terminal OH and 2.3 bridging OH per nm²: first a precursor of Hf binds at O–H and loses NMe₂ as HNMe₂; and in this step the radical OH replaces the grafted group's NMe₂, which leaves as a radical", "what_changes": "the rest of the precursor", "here": "Hf(NMe₂)₄"}, {"series": "on hydroxylated monoclinic HfO₂(-111), with 2.3 terminal OH and 2.3 bridging OH per nm²: first Hf(NMe₂)₄ binds at O–H and loses NMe₂ as HNMe₂; and in this step the radical R replaces the grafted group's NMe₂, which leaves as a radical", "what_changes": "the radical R", "here": "OH"}], "method": {"slab": "The slab was cut from the bulk crystal, with 3 trilayers, of which the lowest is held. Water was split on it, at places that were sought with the learned potential PET-MAD and ranked in r²SCAN+rVV10. Its back has the same ending, which is held too. The cell has r²SCAN+rVV10's own lattice constants. A terminal OH can lean over to bridge two Hf at almost no change of energy, so an adsorbate can move it. On the like face of ZrO₂ every OH is bridging. For this record DFT relaxed all but the 45 held atoms of the slab's 153 (Hf₃₇C₆H₂₉N₃O₇₈), in a periodic cell of 11.87 by 12.09 Å at 114° (1.31 nm²) that is 27.5 Å high.", "dft": "Plane-wave PAW DFT in our DFT code, with a cutoff of 540 eV (around which the plane waves fade out), the Γ point alone, Gaussian smearing of 0.01 eV and a dipole correction. Each gas is one molecule in a box, at the same cutoff. Structures were converged on r²SCAN+rVV10's own forces, to 0.03 eV/Å unless a doubt says otherwise, by our optimiser, in which a learned potential only chooses the next point. Each energy is then a single point with a search for lower electronic states, magnetic ones included. The values in HSE06-D3(BJ), rev-vdW-DF2, RPBE and ωB97M-V are such single points on r²SCAN+rVV10's structures, and not those methods' own minima or saddles. RPBE has no dispersion term, so can put a state that dispersion binds, as it does a large adsorbed molecule, far too high.", "search": "The radical was set down by rule at the 2 most open sites, and the path was sought in DFT from there. A wider search, with a learned potential, gave no path that DFT followed without other bonds changing. Another path, or another reaction altogether, may exist.", "warnings": "The optimiser's points go through the program's interface for dynamics, which can warn of a trajectory's energy whenever the search jumps to an unrelated structure. A real change of electronic state at a given structure shows against its single point, and is then listed as a doubt."}, "known_errors": ["This sort of step hasn't been checked against measurements. Where 17 of our saddles' energies from the gas were set against experiments, mostly for small molecules on silicon and metals, r²SCAN+rVV10 was off by 0.38 eV on average (70% of their mean size), and too low in 16. On the same structures the error was 0.30 eV (55%) in rev-vdW-DF2, 0.28 eV (51%) in RPBE.", "On our structures, mostly of non-metals, VASP's single points repeated 133 of r²SCAN+rVV10's barriers to 0.008 eV on average (1% of their mean size), and 159 reaction energies to 0.012 eV (1%). A finer k-mesh moved such values by under 0.01 eV on average (under 1%), and by 0.17 eV at most.", "Energies are electronic ones, extrapolated to no smearing, with no zero-point, thermal or entropy terms and no spin–orbit coupling. They hold for this slab and coverage, and the slab's size wasn't varied for this case."], "reacting_bonds": {"where_the_product's_search_began": "at the grafted Hf", "bonds_to_form": ["Hf126–O154"], "bonds_to_break": ["Hf126–N137"]}, "outcome": "No path for this step was found, so the barrier is unknown. One search ended thus: “What was to leave only moved into another bond.” The product is the lowest that a separate search with the potential found, relaxed by DFT.", "values": [{"quantity": "barrier", "definition": "No path was found.", "eV": null}, {"quantity": "reaction energy", "definition": "The energy of the products apart less that of the reactants apart. It's negative where the step releases energy.", "eV": {"r²SCAN+rVV10": -1.89, "HSE06-D3(BJ)": -1.74, "rev-vdW-DF2": -1.94, "RPBE": -2.57, "ωB97M-V": -1.74}, "agreement": "The slab's 4 methods with dispersion agree on the sign, and span 0.20 eV, or 11% of r²SCAN+rVV10's value. RPBE, without dispersion, has the same sign as r²SCAN+rVV10."}], "states": {"about": "All of these are r²SCAN+rVV10's, unless a key names another method. An atom's number is its place in the cell, and a bonded neighbour is any atom within about 1.3 times the sum of the covalent radii, which at a saddle can be a mere contact. Stiff vibrations are the harmonic ones above 1300 cm⁻¹, of the atoms around the reacting bonds alone. Atoms' moments are Hirshfeld's. A slab's gap and edges are those of the whole thin slab at its k-points, surface states and underside included, so they aren't the material's own. Where a molecule has no bound empty level, its LUMO is a state of its box. The dipole is the whole cell's, and is positive where its positive end is on top.", "in_order": [{"state": "the surface before the step", "is": "a minimum", "lengths_Å": {"Hf126–N137": 2.19}, "bonded_neighbours_Å": {"Hf126": "O120 1.91, O109 2.19, N128 2.06, N146 2.17, N137 2.19, C145 2.67", "N137": "C138 1.47, C136 1.48, Hf126 2.19, Hf107 2.39"}, "bader_charges_e": {"Hf126": 2.49, "N137": -1.28}, "gap_eV": {"r²SCAN+rVV10": 3.42, "HSE06-D3(BJ)": 4.4}, "band_edges_from_the_vacuum_eV": {"r²SCAN+rVV10": {"highest_filled": -5.02, "lowest_empty": -1.61}, "HSE06-D3(BJ)": {"highest_filled": -5.63, "lowest_empty": -1.22}}, "dipole_e_Å": 0.43}, {"state": "the arriving gas", "is": "a molecule of HO", "stiff_vibrations_per_cm": [3717], "bonded_neighbours_Å": {"O154": "H155 0.97"}, "bader_charges_e": {"O154": -0.56}, "moments_muB": {"molecule": 1.0, "O154": 0.96}, "homo_lumo_gap_eV": {"r²SCAN+rVV10": 2.34, "HSE06-D3(BJ)": 4.1}}, {"state": "the surface after the step", "is": "a minimum", "lengths_Å": {"Hf126–O154": 2.09}, "stiff_vibrations_per_cm": [3832], "bonded_neighbours_Å": {"Hf126": "O120 1.90, O154 2.09, O109 2.19, N128 2.05, N146 2.17, C145 2.68", "O154": "H155 0.96, Hf126 2.09, Hf107 2.18"}, "bader_charges_e": {"Hf126": 2.54, "O154": -1.3}, "gap_eV": {"r²SCAN+rVV10": 3.5, "HSE06-D3(BJ)": 4.49}, "band_edges_from_the_vacuum_eV": {"r²SCAN+rVV10": {"highest_filled": -5.12, "lowest_empty": -1.62}, "HSE06-D3(BJ)": {"highest_filled": -5.74, "lowest_empty": -1.25}}, "dipole_e_Å": 0.42, "other_bonds_since_the_reactants": "Hf107–O154 formed"}, {"state": "the leaving gas", "is": "a molecule of C₂H₆N", "bonded_neighbours_Å": {"N137": "C136 1.43, C138 1.43"}, "bader_charges_e": {"N137": -0.78}, "moments_muB": {"molecule": 1.0, "N137": 0.74}, "homo_lumo_gap_eV": {"r²SCAN+rVV10": 3.26, "HSE06-D3(BJ)": 4.39}}]}, "structures": {"about": "Positions in Å of the reacting groups and the atoms that hold them, with the vacuum along +z. The slab is periodic in its plane, so two bonded atoms may be printed a cell apart. The minima and saddles are r²SCAN+rVV10's.", "the surface before the step": "Hf107 11.25 10.93 15.21; O109 10.35 8.92 15.47; O120 8.07 8.78 16.75; Hf126 9.80 8.79 17.58; N128 9.36 8.61 19.59; C136 9.41 11.62 17.89; N137 10.60 10.82 17.51; C138 11.68 11.21 18.44; H139 8.56 11.42 17.24; H140 9.62 12.69 17.83; H141 9.11 11.38 18.92; H142 12.52 10.52 18.38; H143 12.05 12.21 18.21; H144 11.30 11.21 19.47; C145 12.12 7.51 17.87; N146 10.89 6.93 17.31", "the surface after the step": "Hf107 11.27 10.92 15.14; O109 10.35 8.91 15.43; O120 8.07 8.77 16.75; Hf126 9.80 8.87 17.55; N128 9.48 8.99 19.57; C145 12.09 7.53 17.90; N146 10.83 6.98 17.34; O154 10.61 10.77 17.22; H155 10.29 11.59 17.60"}, "run_times": ["search for the lowest product with the learned potential PET-MAD and D3(BJ), 2 runs (155 to 163 atoms): 466 to 668 s each on 16 vCPUs (AMD EPYC).", "first guesses at the step's saddles with the learned potential PET-MAD and D3(BJ) (163 atoms): 468 s on 16 vCPUs (Intel Xeon).", "relaxations with a learned potential, and not DFT (153 atoms): 112 s on one shared H100.", "checks of the proposed structures with the learned potential PET-MAD and D3(BJ) (163 atoms): 74 s on 8 vCPUs (AMD EPYC).", "r²SCAN+rVV10 relaxation in our DFT code, with the learned potential PET-MAD choosing the steps, 19 runs (126 to 155 atoms): 44 to 2,009 s each on 16 vCPUs (AMD EPYC, Intel Xeon, Intel Xeon 6975P-C).", "r²SCAN+rVV10 single point in our DFT code, with a search for lower electronic states, 28 runs (126 to 155 atoms): 99 to 1,119 s each on 16 vCPUs (AMD EPYC, Intel Xeon).", "r²SCAN+rVV10 relaxation of a molecule in our DFT code, with the learned potential PET-MAD choosing the steps (37 atoms): 97 s on 16 vCPUs (AMD EPYC).", "r²SCAN+rVV10 single point of a molecule in our DFT code, with a search for lower electronic states (37 atoms): 53 s on 16 vCPUs (AMD EPYC).", "search for the step's paths with the learned potential PET-MAD and D3(BJ), 2 runs (155 atoms): 18,897 to 20,254 s each on 16 vCPUs (AMD EPYC).", "r²SCAN+rVV10 relaxation of a molecule in our DFT code, with the learned potential PET-MAD choosing the steps, 4 runs (2 to 9 atoms): 30 to 202 s each on 8 vCPUs (AMD EPYC).", "r²SCAN+rVV10 single point of a molecule in our DFT code, with a search for lower electronic states, 4 runs (2 to 9 atoms): 20 to 86 s each on 8 vCPUs (AMD EPYC, AMD EPYC 9755).", "r²SCAN+rVV10 search for saddles and their ends in our DFT code, with the learned potential PET-MAD choosing the steps, 3 runs (155 atoms): 10,679 to 40,737 s each on 16 vCPUs (AMD EPYC, Intel Xeon).", "rev-vdW-DF2 single point in our DFT code, with a search for lower electronic states, 4 runs (146 to 153 atoms): 88 to 196 s each on 16 vCPUs (AMD EPYC, Intel Xeon).", "RPBE single point in our DFT code, with a search for lower electronic states, 4 runs (146 to 153 atoms): 61 to 106 s each on 16 vCPUs (AMD EPYC, AMD EPYC 9755).", "HSE06-D3(BJ) single point in our DFT code, with a search for lower electronic states (146 atoms): 835 s on 16 vCPUs (AMD EPYC).", "ωB97M-V single point in our DFT code, with a search for lower electronic states (146 atoms): 2,134 s on 16 vCPUs (AMD EPYC).", "rev-vdW-DF2 single point of a molecule in our DFT code, with a search for lower electronic states, 4 runs (2 to 9 atoms): 20 to 53 s each on 8 vCPUs (AMD EPYC, AMD EPYC 9755, Intel Xeon).", "RPBE single point of a molecule in our DFT code, with a search for lower electronic states, 4 runs (2 to 9 atoms): 9 to 27 s each on 8 vCPUs (AMD EPYC, Intel Xeon).", "HSE06-D3(BJ) single point of a molecule in our DFT code, with a search for lower electronic states, 4 runs (2 to 9 atoms): 11 to 39 s each on 8 vCPUs (AMD EPYC, Intel Xeon).", "HSE06-D3(BJ) single point in our DFT code, with a search for lower electronic states, 2 runs (153 atoms): 23 to 27 s each on one H200.", "rev-vdW-DF2 single points on 4 structures in our DFT code, with a search for lower electronic states (155 atoms): 512 s on 16 vCPUs (AMD EPYC).", "RPBE single points on 4 structures in our DFT code, with a search for lower electronic states (155 atoms): 519 s on 16 vCPUs (AMD EPYC).", "HSE06-D3(BJ) single points on 4 structures in our DFT code, with a search for lower electronic states (155 atoms): 4,180 s on 16 vCPUs (Intel Xeon).", "r²SCAN+rVV10 force constants by finite differences in our DFT code, 12 runs (146 to 155 atoms): 598 to 9,228 s each on 16 vCPUs (AMD EPYC, Intel Xeon).", "r²SCAN+rVV10 force constants by finite differences in our DFT code, 4 runs (2 to 9 atoms): 64 to 524 s each on 8 vCPUs (AMD EPYC, Intel Xeon).", "ωB97M-V single point of a molecule in our DFT code, with a search for lower electronic states, 3 runs (2 to 9 atoms): 33 to 125 s each on 8 vCPUs (AMD EPYC, Intel Xeon).", "ωB97M-V single point in our DFT code, with a search for lower electronic states, 2 runs (153 atoms): 49 to 56 s each on one H200.", "rev-vdW-DF2 single points on 6 structures in our DFT code, with a search for lower electronic states (155 atoms): 734 s on 16 vCPUs (AMD EPYC).", "RPBE single points on 6 structures in our DFT code, with a search for lower electronic states (155 atoms): 766 s on 16 vCPUs (Intel Xeon).", "HSE06-D3(BJ) single points on 6 structures in our DFT code, with a search for lower electronic states (155 atoms): 160 s on one H100.", "ωB97M-V single points on 6 structures in our DFT code, with a search for lower electronic states (155 atoms): 364 s on one H100.", "HSE06-D3(BJ) single point in our DFT code, with a search for lower electronic states (146 atoms): 26 s on one H100.", "ωB97M-V single point in our DFT code, with a search for lower electronic states (146 atoms): 64 s on one H100."]}